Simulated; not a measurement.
{"formula": "Sr2CuO2Br2", "space_group": "I4/mmm", "property": "relaxed structure and formation energy", "method": {"name": "r²SCAN+rVV10", "program": "dft", "known_error": "On layered crystals in our tests, it missed measured formation enthalpies by 0.08 eV per atom and volumes by 1.9% on average. Its competing phases and elements may have used any of our builds. Put on one zero, their energies agreed within 0.13 meV per atom in nine of ten, but about one magnetic run in fifty ended in another state."}, "notes": ["A learned potential took the relaxation's first steps, and DFT finished it. No distortion of lower symmetry was looked for, except any that an order of spins or orbitals brings, so the crystal may be unstable against one.", "The hull is built from a list of measured and predicted phases of these elements, in the same method. Most of those were relaxed by a learned potential and then loosely by DFT, which in a few left the potential's cell as it was.", "In our tests the cohesive energies of 22 transition metals missed by 0.4 eV per atom on average, and a compound carries its elements' errors in proportion.", "Our list of phases has no other structure of this formula, so none was compared.", "Its gap is called direct or indirect in the zone of the magnetic cell, which is twice as large as the crystal's primitive cell and folds its bands.", "Without a U, the gap in r²SCAN+rVV10 of a compound with moments on an open d shell can be several times too narrow.", "r²SCAN+rVV10 can choose the wrong magnetic order, or give one to a crystal that really has none."], "structure": {"cell": {"a": 3.97, "c": 17.243}, "sites": [["Sr", "4e", 0, 0, 0.4033], ["Cu", "2a", 0, 0, 0], ["O", "4c", 0, 0.5, 0], ["Br", "4e", 0, 0, 0.1776]], "relaxed_in": "r²SCAN+rVV10", "before_relaxation": {"source": "a calculated one from the Materials Project", "space_group": "I4/mmm", "cell": {"a": 3.994, "c": 18.932}, "sites": [["Sr", "4e", 0, 0, 0.4101], ["Cu", "2a", 0, 0, 0], ["O", "4c", 0, 0.5, 0], ["Br", "4e", 0, 0, 0.1679]]}}, "values": {"formation_energy_eV_per_atom": -2.233, "energy_above_hull_meV_per_atom": 0, "cohesive_energy_eV_per_atom": 4.62, "band_gap_eV": 0.57, "gap_is_direct": false, "least_direct_gap_eV": 1.15, "density_g_per_cm3": 5.26, "volume_Å3_per_atom": 19.42, "magnetic_order": "antiferromagnetic", "kind_of_order_is_decided_in_this_method": true, "net_moment_μB_per_formula_unit": 0.0, "dimensions_of_bonding": 2, "is_polar": false, "nearest_neighbours_Å": {"Cu–O": 1.99, "Sr–O": 2.59, "Cu–Br": 3.06}, "neighbours": {"Sr": "4 O at 2.59 Å, 5 Br (4 at 3.13 and 1 at 3.89 Å), 4 Cu at 3.27 Å and 1 Sr at 3.33 Å", "Cu": "4 O at 1.99 Å and 2 Br at 3.06 Å [CuO₄Br₂ octahedron, uneven bonds]", "O": "2 Cu at 1.99 Å (180° apart) and 4 Sr at 2.59 Å", "Br": "1 Cu at 3.06 Å and 5 Sr (4 at 3.13 and 1 at 3.89 Å)"}, "shortest_distances_of_other_pairs_Å": {"Cu–Cu": 3.97}, "lowest_mixture_of_other_formulas": [{"formula": "Sr4OBr6", "space_group": "P6_3mc", "share_of_atoms": 0.524, "formation_energy_eV_per_atom": -2.597, "structure_is_from": "the Materials Project"}, {"formula": "SrCuO2", "space_group": "Cmcm", "share_of_atoms": 0.381, "formation_energy_eV_per_atom": -1.986, "structure_is_from": "the Materials Project"}, {"formula": "CuO", "space_group": "C2/c", "share_of_atoms": 0.095, "formation_energy_eV_per_atom": -0.803, "structure_is_from": "the Materials Project"}], "energy_above_that_mixture_meV_per_atom": -40}, "measured": ["Measured: volume 19.50 Å³/atom (diffraction)."], "notes_on_the_results": {"notes": ["Through its 4 O and 5 Br, Sr shares faces with 5 Sr and 4 Cu, edges with 4 Sr, and corners with 8 Sr and 1 Cu. Through its 4 O and 2 Br, Cu shares faces with 8 Sr, and corners with 2 Sr and 4 Cu (Cu–O–Cu 180°).", "The strongest bonds, judged by their lengths, form layers, and the shortest contact between those is Br–Br at 3.76 Å.", "The formation energy is relative to fcc Sr (ferromagnetic in r²SCAN+rVV10, unlike the real metal; the moments lower that metal by about 8 meV per Sr atom), fcc Cu, O₂ molecules and solid Br₂."]}, "run_times": {"relaxation_and_ground_state": ["r²SCAN+rVV10 single point, 10 runs: from 6 s (7 atoms, 243 k-points, light settings) to 22 s (14 atoms, 100 k-points, spin-polarised, light settings) on 4 vCPUs (AMD EPYC), summing to 2.2 min.", "r²SCAN+rVV10 single point, 4 runs (14 atoms, 100 k-points, spin-polarised, light settings): 7 to 16 s each on 16 vCPUs, summing to 46 s.", "r²SCAN+rVV10 relaxation, 10 runs (spin-polarised): from 13 s (7 atoms, 400 k-points, 6 steps) to 22 s (7 atoms, 675 k-points, 4 steps) on 16 vCPUs (AMD EPYC), summing to 2.8 min.", "r²SCAN+rVV10 single point with band energies, 2 runs (14 atoms, 189 k-points, spin-polarised): 19 s (bands at 40 k-points) and 22 s (bands at 101 k-points) on 16 vCPUs (AMD EPYC).", "Together these used 76 vCPU-minutes."]}}